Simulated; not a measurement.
{"formula": "Cs8O3I2", "space_group": "C2/m", "property": "electric field gradients and quadrupole couplings", "method": {"name": "r²SCAN+rVV10", "program": "dft", "known_error": "In our tests on 74 crystals, 83 quadrupole couplings of various elements lay typically 10% from the measured ones, and within 25% four times in five, though small ones can be far off."}, "notes": ["The gradients are for atoms at rest. Vzz is the tensor's principal value of largest size. A coupling is the size of eQVzz/h, for the isotope's tabulated quadrupole moment Q (Stone, IAEA, INDC(NDS)-0833, 2021). A site's number counts its element's sites in the structure's order.", "Spin–orbit coupling is left out, which can move the gradients at and beside I. In our tests it moved some heavy elements' by next to nothing, and Bi's in Bi₂Se₃ by over half.", "The remaining notes are on the crystal's structure and ground state.", "The gap in r²SCAN+rVV10 is typically 20 to 30% too narrow, by our tests."], "caution": "Some of these results are doubtful; see the notes after them.", "structure": {"cell": {"a": 17.945, "b": 8.565, "c": 7.583, "beta": 106.02}, "sites": [["Cs", "4i", 0.0907, 0, 0.3928], ["Cs", "4i", 0.3922, 0, 0.499], ["Cs", "8j", 0.0849, 0.2247, 0.8759], ["O", "2a", 0, 0, 0], ["O", "4h", 0, 0.2597, 0.5], ["I", "4i", 0.2653, 0, 0.8296]], "relaxed_in": "r²SCAN+rVV10", "starting_structure": "a calculated one from the Alexandria database"}, "values": {"sites": {"Cs1": {"Vzz_1e21_V_per_m2": -5.25, "asymmetry": 0.95, "isotope": "133Cs", "quadrupole_coupling_size_MHz": 0.435, "highest_NQR_line_MHz": 0.084}, "Cs2": {"Vzz_1e21_V_per_m2": 15.7, "asymmetry": 0.14, "isotope": "133Cs", "quadrupole_coupling_size_MHz": 1.31, "highest_NQR_line_MHz": 0.279}, "Cs3": {"Vzz_1e21_V_per_m2": 16.6, "asymmetry": 0.13, "isotope": "133Cs", "quadrupole_coupling_size_MHz": 1.37, "highest_NQR_line_MHz": 0.294}, "O1": {"Vzz_1e21_V_per_m2": 1.11, "asymmetry": 0.09, "isotope": "17O", "quadrupole_coupling_size_MHz": 0.688, "highest_NQR_line_MHz": 0.206}, "O2": {"Vzz_1e21_V_per_m2": 1.0, "asymmetry": 0.88, "isotope": "17O", "quadrupole_coupling_size_MHz": 0.617, "highest_NQR_line_MHz": 0.166}, "I": {"Vzz_1e21_V_per_m2": 2.36, "asymmetry": 0.46, "Vzz_axis": "along a", "isotope": "127I", "quadrupole_coupling_size_MHz": 39.3, "highest_NQR_line_MHz": 11.4}}}, "ground_state": {"method": "r²SCAN+rVV10", "program": "dft", "energy_above_hull_meV_per_atom": 82, "magnetic_order": "none"}, "notes_on_the_results": {"notes": ["By Löwdin's projections, I's p orbital along the axis of Vzz holds 1.75 electrons, and the two across it 1.81 each on average. These counts move charge from anions to cations, so they compare only between sites with like neighbours, and to about 0.03 electron. In our tests an imbalance of under 0.2 electron followed the gradient poorly.", "Where the asymmetry is near 1, Vzz's sign and axis say little."]}, "run_times": {"this_property": ["r²SCAN+rVV10 single point with electric field gradients (13 atoms, 75 k-points): 14 s on 16 vCPUs (Intel Xeon).", "r²SCAN+rVV10 single point (13 atoms, 75 k-points): 11 s on 16 vCPUs (AMD EPYC).", "Together these used 6.7 vCPU-minutes."]}}